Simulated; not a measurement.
{"material": "amorphous SiO₂/largely crystalline HfO₂ with an oxide layer of 50% Sn and 50% Ti, at 10.9×10¹⁴ cations/cm²", "family": "thinner and thicker dipole layers between amorphous silica and largely crystalline hafnia", "design": {"dopant": "Ti", "codopant": "Sn", "share": 50, "cations": 12}, "added_cations_1e14_per_cm2": {"Sn": 5.44, "Ti": 5.44}, "method": "Learned potentials made this structure. NEP89 quenched the two films, and PET-MAD relaxed them, and then, with every mass set to 25 u, melted the middle of the stack at 5000 K, held it at 3200 K for 4.5 ps, cooled it to 1400 K in 9 ps and then to 100 K, and relaxed it. r²SCAN at 500 eV (PAW, Γ point, dipole correction) then relaxed it for up to 12 steps, towards 0.12 eV/Å. Atoms tagged 0 stayed where the potentials put them, and those tagged 2 moved as one body. The undoped stacks' and crystalline oxides' values were calculated beforehand in the DFT code, with the same PAW files. A threshold shift is the vacuum step of a blank, which is the same stack with a layer of HfO₂, less this stack's. The blank's layer has as many cations as this one. What HSE06 adds to the blank is taken from a blank with eight. No cell was tested for whether bonds still join the silica to the hafnia.", "check_against_measurements": "At this dose the method failed its check. With La, Al and Y, mean shifts from the blank were 0.37 V off, where predicting no shift gives 0.29, though the three came out in the measured order. From the stack with no layer, which wasn't the check's zero, they were 0.20 V off. The measured values were interpolated or scaled from other doses, and the other elements and quantities are unchecked at this one. No measured shift was compared for Sn. Measured with Ti alone, in other stacks: about +0.25 V for 1 nm of its oxide (Maeng et al., Applied Physics Letters 96, 082905, 2010).", "limits": "There is no silicon channel, gate metal or fixed charge, and the layer was put at the interface by hand. The potentials have no explicit long-range electrostatics. PET-MAD's energies favour large dipoles more than r²SCAN's do, so it probably exaggerates differences between layers. The slab's free faces can set its gap. The melt's height is fixed by an assumed volume for each oxide, which the added thickness mostly repeats.", "note": "This is one small glass. Its step scatters from glass to glass by 0.6 to 1.2 V, depending on the layer, so only the mean of many is a prediction. A state's shares are as the DFT code divides it among the atoms, and another division would give other shares.", "zero_of_the_shifts": "The blank only adds HfO₂ to HfO₂, which should shift nothing, yet its vacuum step lies 0.41 ± 0.05 V from that of the stack with no layer, for an unknown cause. So the zero of these shifts is unsure by about that much, and those from the blank were mostly more negative than the measured ones. This layer's mean shift is negative from the blank and positive from the stack with no layer, so the calculation doesn't show which way it moves a threshold.", "threshold_shift_of_all_cells_V": {"mean": -0.137, "standard_error": 0.065, "cells": 120, "mean_from_the_stack_with_no_layer": 0.294}, "r2SCAN": {"vacuum_step_hafnia_less_silica_eV": -2.072, "slab_gap_eV": 2.956, "highest_filled_state_shares": {"O": 0.96, "Si": 0.03, "Hf": 0.0, "Sn": 0.0, "Ti": 0.0}, "lowest_empty_state_shares": {"O": 0.45, "Si": 0.01, "Hf": 0.02, "Sn": 0.26, "Ti": 0.26}, "threshold_shift_V": 1.015, "largest_force_left_eV_per_angstrom": 0.112, "dopants": {"Sn": {"effective_coordination_number": 5.1, "oxygen_bond_angstrom": 2.027, "share_of_its_oxygens_on_Si": 0.26, "share_of_its_oxygens_on_Hf": 0.41}, "Ti": {"effective_coordination_number": 3.92, "oxygen_bond_angstrom": 1.848, "share_of_its_oxygens_on_Si": 0.09, "share_of_its_oxygens_on_Hf": 0.41}}, "Si_O_Si_bridges": 44, "oxygens_on_one_Si": 8, "O_O_bonds": 0}, "structure_from_the_learned_potentials": {"cell_angstrom": [10.5, 10.5, 30.0], "elements": "O Si O O Si O O O Si O O O Si Si O O Si O O Si Si Si O O O O O O O Si Si O O Si O Si Si O Si O O O O O O O Si O O Si O Si O Si O Si O O O Si O O O Si O O Si Si O O O O O O Hf O O Hf O Hf O Hf O O Hf O O O O O O Hf O O Hf Hf O O Hf O Hf O O O O O O Hf Hf Hf O Hf O Hf Hf O Hf O O O O Hf O O O Hf Hf O O Hf O O O Hf O O Hf O O O Hf O O O Sn O O Ti O Sn Ti Ti Sn Ti O O Ti O O O O O O Sn Sn O O O O O O O O O O Sn O O Ti O", "tags": "111010011110011110000000011011011100110100001000111110100110100100001011222122221211212122112121111122112111112221121122112212211222121112221221111111111111111111111111111111111111", "positions_angstrom": [[1.113, 5.671, 12.045], [9.538, 9.371, 11.895], [5.957, 6.149, 8.938], [5.727, 4.44, 7.127], [4.366, 8.143, 11.493], [9.86, 3.636, 5.727], [4.069, 10.345, 7.466], [7.589, 7.662, 10.158], [2.067, 1.602, 10.77], [6.845, 3.774, 9.428], [5.736, 7.463, 12.039], [3.89, 1.062, 5.124], [5.192, 7.603, 5.912], [7.217, 2.195, 9.614], [1.38, 7.286, 10.015], [3.247, 5.745, 8.923], [1.648, 6.024, 9.022], [2.062, 2.992, 5.476], [9.553, 6.292, 5.885], [6.739, 4.906, 8.285], [4.602, 10.347, 5.921], [10.162, 10.208, 6.353], [0.714, 2.523, 7.664], [4.682, 3.587, 5.039], [3.867, 2.398, 7.382], [7.89, 5.973, 12.244], [2.16, 0.483, 11.935], [0.279, 1.008, 5.556], [8.739, 2.02, 8.904], [8.479, 8.622, 9.2], [3.622, 2.554, 5.762], [0.351, 8.368, 12.178], [8.657, 8.479, 16.232], [7.332, 7.428, 11.745], [6.201, 0.14, 6.088], [4.479, 6.776, 8.755], [1.411, 7.242, 11.643], [0.621, 1.416, 10.058], [4.22, 1.172, 8.408], [3.226, 1.271, 9.673], [7.399, 4.626, 5.151], [4.439, 8.884, 5.214], [8.222, 4.952, 7.598], [5.248, 6.187, 5.117], [5.826, 1.416, 8.984], [1.017, 6.368, 7.593], [5.783, 4.693, 5.535], [9.318, 7.638, 8.221], [0.94, 4.713, 9.626], [0.876, 4.275, 11.197], [4.409, 9.696, 11.957], [3.361, 10.486, 12.917], [9.614, 0.341, 12.558], [8.778, 4.847, 6.052], [7.476, 1.872, 11.193], [7.301, 9.563, 6.591], [8.658, 9.953, 5.812], [2.045, 3.122, 11.371], [2.959, 7.548, 12.114], [10.303, 7.266, 6.977], [7.104, 10.215, 17.743], [10.142, 0.188, 7.907], [4.367, 7.405, 7.282], [8.107, 5.302, 13.696], [7.586, 9.566, 8.194], [0.325, 8.695, 6.323], [10.347, 1.604, 8.675], [0.586, 2.57, 6.048], [9.916, 3.689, 11.479], [6.732, 8.081, 6.189], [9.361, 9.48, 10.262], [4.333, 7.947, 9.88], [8.708, 9.422, 22.946], [5.208, 6.7, 23.145], [1.709, 8.174, 24.531], [7.009, 8.029, 21.004], [3.45, 1.778, 24.955], [10.455, 0.337, 23.425], [5.201, 4.17, 22.949], [10.455, 5.586, 23.432], [8.659, 5.489, 19.377], [5.21, 8.173, 24.536], [3.353, 5.257, 21.345], [3.852, 8.174, 17.162], [6.956, 0.336, 23.432], [10.26, 6.374, 17.231], [6.954, 1.775, 24.96], [0.034, 2.809, 21.13], [10.458, 9.469, 24.898], [1.706, 6.699, 23.143], [6.65, 6.452, 17.385], [8.664, 3.992, 20.775], [1.705, 1.45, 23.139], [10.477, 0.043, 21.329], [8.702, 2.922, 24.536], [1.762, 9.031, 20.833], [3.474, 0.009, 21.279], [10.438, 7.991, 20.916], [7.151, 1.438, 19.262], [5.122, 5.722, 19.535], [1.702, 2.921, 24.532], [6.961, 9.469, 24.908], [8.904, 2.598, 19.281], [1.655, 10.49, 19.406], [3.458, 7.03, 24.955], [6.743, 2.883, 20.628], [3.368, 2.687, 21.216], [5.014, 4.089, 20.784], [10.473, 1.354, 19.729], [3.585, 6.97, 18.856], [10.455, 1.775, 24.956], [3.456, 5.586, 23.43], [8.707, 6.7, 23.144], [3.366, 1.345, 19.669], [1.753, 3.987, 20.853], [8.705, 1.452, 23.143], [0.023, 6.55, 19.379], [1.674, 7.775, 19.101], [3.46, 9.472, 24.907], [10.459, 7.027, 24.959], [1.681, 2.537, 19.071], [8.725, 9.176, 20.9], [5.213, 9.42, 22.95], [5.206, 1.448, 23.146], [6.956, 5.311, 21.264], [8.709, 8.173, 24.533], [6.955, 5.585, 23.433], [0.046, 5.334, 21.118], [10.29, 0.282, 17.585], [3.455, 0.336, 23.429], [6.946, 4.218, 24.91], [1.712, 9.421, 22.946], [9.534, 5.863, 14.416], [5.202, 2.924, 24.535], [6.973, 0.069, 21.285], [8.778, 8.063, 18.935], [5.293, 9.33, 20.853], [8.697, 4.172, 22.952], [6.96, 7.026, 24.961], [1.703, 4.17, 22.949], [6.928, 6.625, 19.537], [10.448, 4.218, 24.906], [3.451, 4.221, 24.907], [4.253, 3.148, 18.984], [2.812, 3.819, 17.664], [8.596, 4.453, 16.498], [8.22, 8.581, 12.48], [8.772, 9.535, 17.642], [7.988, 3.671, 13.709], [0.489, 5.348, 15.653], [1.55, 10.212, 17.266], [7.47, 3.119, 16.109], [5.136, 9.739, 17.518], [3.594, 1.136, 15.475], [8.789, 1.776, 15.776], [0.016, 2.545, 13.928], [5.399, 5.715, 15.997], [4.611, 6.86, 14.861], [3.574, 8.052, 20.716], [3.787, 5.544, 17.202], [3.579, 2.752, 16.191], [5.112, 0.119, 15.776], [1.589, 0.907, 15.784], [8.374, 6.51, 16.35], [8.995, 2.266, 12.464], [7.13, 6.113, 14.77], [1.85, 5.188, 19.048], [8.779, 0.111, 19.493], [3.327, 0.381, 17.62], [3.863, 1.332, 13.673], [5.442, 8.281, 19.021], [5.88, 4.05, 15.623], [1.954, 6.253, 14.844], [0.978, 3.624, 16.471], [2.943, 9.556, 14.206], [2.961, 7.879, 15.286], [5.214, 0.397, 19.38], [6.787, 2.433, 17.627], [0.063, 2.048, 15.569], [1.432, 8.725, 16.383]]}, "structure_after_r2SCAN": {"cell_angstrom": [10.5, 10.5, 30.0], "elements": "O Si O O Si O O O Si O O O Si Si O O Si O O Si Si Si O O O O O O O Si Si O O Si O Si Si O Si O O O O O O O Si O O Si O Si O Si O Si O O O Si O O O Si O O Si Si O O O O O O Hf O O Hf O Hf O Hf O O Hf O O O O O O Hf O O Hf Hf O O Hf O Hf O O O O O O Hf Hf Hf O Hf O Hf Hf O Hf O O O O Hf O O O Hf Hf O O Hf O O O Hf O O Hf O O O Hf O O O Sn O O Ti O Sn Ti Ti Sn Ti O O Ti O O O O O O Sn Sn O O O O O O O O O O Sn O O Ti O", "tags": "111010011110011110000000011011011100110100001000111110100110100100001011222122221211212122112121111122112111112221121122112212211222121112221221111111111111111111111111111111111111", "positions_angstrom": [[1.083, 5.625, 12.008], [9.538, 9.294, 11.9], [5.951, 6.139, 8.952], [5.727, 4.44, 7.127], [4.366, 8.099, 11.472], [9.86, 3.636, 5.727], [4.069, 10.345, 7.466], [7.549, 7.68, 10.12], [2.049, 1.587, 10.745], [6.836, 3.756, 9.416], [5.73, 7.425, 12.018], [3.89, 1.062, 5.124], [5.192, 7.603, 5.912], [7.207, 2.174, 9.556], [1.393, 7.259, 10.012], [3.256, 5.73, 8.919], [1.659, 6.004, 9.005], [2.062, 2.992, 5.476], [9.553, 6.292, 5.885], [6.739, 4.906, 8.285], [4.602, 10.347, 5.921], [10.162, 10.208, 6.353], [0.714, 2.523, 7.664], [4.682, 3.587, 5.039], [3.867, 2.398, 7.382], [7.833, 5.869, 12.082], [2.126, 0.423, 11.867], [0.279, 1.008, 5.556], [8.738, 2.028, 8.866], [8.478, 8.621, 9.186], [3.622, 2.554, 5.762], [0.368, 8.318, 12.196], [8.547, 8.212, 16.016], [7.319, 7.372, 11.687], [6.201, 0.14, 6.088], [4.479, 6.776, 8.755], [1.406, 7.191, 11.629], [0.585, 1.408, 10.072], [4.22, 1.172, 8.408], [3.217, 1.276, 9.666], [7.399, 4.626, 5.151], [4.439, 8.884, 5.214], [8.222, 4.952, 7.598], [5.248, 6.187, 5.117], [5.817, 1.4, 8.958], [1.017, 6.368, 7.593], [5.783, 4.693, 5.535], [9.318, 7.638, 8.221], [0.952, 4.685, 9.59], [0.845, 4.239, 11.148], [4.423, 9.664, 11.884], [3.358, 10.449, 12.805], [9.585, 0.266, 12.574], [8.778, 4.847, 6.052], [7.464, 1.778, 11.118], [7.301, 9.563, 6.591], [8.658, 9.953, 5.812], [2.012, 3.094, 11.37], [2.956, 7.511, 12.132], [10.303, 7.266, 6.977], [6.986, 9.947, 17.534], [10.142, 0.188, 7.907], [4.367, 7.405, 7.282], [8.016, 5.148, 13.509], [7.586, 9.566, 8.194], [0.325, 8.695, 6.323], [10.347, 1.604, 8.675], [0.586, 2.57, 6.048], [9.87, 3.665, 11.39], [6.732, 8.081, 6.189], [9.374, 9.433, 10.274], [4.306, 7.938, 9.872], [8.57, 9.144, 22.709], [5.07, 6.421, 22.908], [1.571, 7.895, 24.294], [6.874, 7.785, 20.772], [3.312, 1.499, 24.717], [10.317, 0.059, 23.187], [5.063, 3.892, 22.711], [10.317, 5.308, 23.194], [8.536, 5.265, 19.158], [5.072, 7.894, 24.298], [3.208, 5.002, 21.114], [3.757, 7.99, 16.908], [6.818, 0.057, 23.195], [10.164, 6.146, 17.009], [6.816, 1.497, 24.723], [-0.101, 2.546, 20.907], [10.32, 9.19, 24.661], [1.568, 6.42, 22.906], [6.525, 6.234, 17.183], [8.533, 3.75, 20.534], [1.567, 1.171, 22.902], [10.352, -0.221, 21.09], [8.564, 2.644, 24.298], [1.624, 8.798, 20.588], [3.342, -0.229, 21.041], [10.311, 7.739, 20.681], [7.033, 1.21, 19.01], [4.977, 5.521, 19.329], [1.564, 2.643, 24.295], [6.823, 9.19, 24.671], [8.776, 2.369, 19.044], [1.535, 10.275, 19.172], [3.32, 6.751, 24.717], [6.604, 2.644, 20.37], [3.228, 2.435, 20.986], [4.883, 3.861, 20.546], [10.34, 1.112, 19.503], [3.472, 6.786, 18.609], [10.317, 1.496, 24.719], [3.318, 5.308, 23.192], [8.569, 6.421, 22.907], [3.233, 1.114, 19.439], [1.616, 3.735, 20.632], [8.567, 1.174, 22.905], [-0.089, 6.31, 19.154], [1.548, 7.567, 18.847], [3.322, 9.193, 24.669], [10.321, 6.748, 24.722], [1.548, 2.319, 18.834], [8.591, 8.928, 20.658], [5.075, 9.142, 22.712], [5.068, 1.17, 22.909], [6.819, 5.051, 21.025], [8.571, 7.894, 24.295], [6.817, 5.306, 23.196], [-0.089, 5.076, 20.89], [10.153, 0.018, 17.369], [3.317, 0.057, 23.192], [6.808, 3.939, 24.672], [1.574, 9.142, 22.708], [9.434, 5.677, 14.261], [5.064, 2.645, 24.297], [6.838, -0.184, 21.046], [8.654, 7.831, 18.717], [5.16, 9.094, 20.619], [8.559, 3.894, 22.714], [6.822, 6.747, 24.723], [1.565, 3.892, 22.712], [6.793, 6.385, 19.314], [10.31, 3.939, 24.668], [3.313, 3.942, 24.669], [4.124, 2.95, 18.769], [2.674, 3.65, 17.488], [8.416, 4.211, 16.346], [8.241, 8.46, 12.475], [8.654, 9.278, 17.411], [7.891, 3.525, 13.536], [0.461, 5.223, 15.399], [1.409, 10.013, 16.996], [7.332, 2.895, 15.857], [5.019, 9.553, 17.289], [3.521, 1.011, 15.33], [8.72, 1.612, 15.516], [0.01, 2.578, 13.76], [5.274, 5.529, 15.784], [4.532, 6.703, 14.645], [3.441, 7.825, 20.481], [3.65, 5.367, 16.987], [3.458, 2.621, 16.024], [5.084, 0.062, 15.624], [1.463, 0.795, 15.602], [8.263, 6.249, 16.168], [8.984, 2.182, 12.329], [7.029, 5.92, 14.585], [1.712, 4.98, 18.845], [8.652, -0.116, 19.271], [3.198, 0.169, 17.369], [3.85, 1.296, 13.553], [5.304, 8.066, 18.784], [5.744, 3.868, 15.41], [1.894, 6.136, 14.579], [0.876, 3.518, 16.284], [2.959, 9.532, 14.112], [2.901, 7.754, 15.016], [5.08, 0.178, 19.141], [6.655, 2.157, 17.355], [-0.021, 1.956, 15.362], [1.321, 8.546, 16.076]]}, "run_times": ["melt and quench of 2 cells with the learned potential PET-MAD, 64 runs (180 atoms): 2,502 to 6,397 s each on 4 vCPUs (AMD EPYC, Intel Xeon).", "r²SCAN relaxation, 127 runs (180 atoms): 124 to 801 s each on 16 vCPUs (AMD EPYC, Intel Xeon).", "HSE06 single point, 4 runs (180 atoms): 538 to 1,555 s each on 16 vCPUs (AMD EPYC, Intel Xeon)."]}